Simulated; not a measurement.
{"formula": "NbV2As3", "space_group": "Pmc2_1", "property": "orbital make-up of the electronic states", "method": {"name": "r²SCAN, with Löwdin's projections of the states", "program": "our DFT code", "known_error": "In our tests on 61 crystals, our DFT code and VASP agreed within 0.05 eV on a centre and 1 point on a share nine times in ten, but another choice of orbitals often changes a share by 10 to 60% of itself, and typically moves a centre by 0.1 eV, or by 0.3 for an early metal's d and 0.7 for a metal's p."}, "notes": ["Our DFT code projects the states on free atoms' orbitals, made orthogonal by Löwdin's method, and our own script averages over energy, so counts and shares are approximate.", "A shell's centre is the mean energy of the middle 80% of its filled states, over all its element's atoms, and its marks are the means around their 10% and 90% points. Its count includes its share of the bonds, so a formally empty shell has one too.", "Energies are from the Fermi level, and states are counted down to −17 eV. A shell may have gaps between its marks, so its centre is a mean and needn't be a level. Weight in a distant band can pull a mark far out, and the centre too.", "Densities of states are of both spins, and are converged to about 5%, except beside narrow peaks and in dips. Those at the Fermi level are averaged over about 0.1 eV, so beside a steep edge they take in its tail.", "The rest of the states lies in shells that aren't named, such as most elements' outer s, or in no orbital, as between the atoms. Most metals' empty p shells aren't projected on, so their neighbours' counts and shares take in part of that weight."], "caution": "The crystal's structure or ground state is in some doubt; see the notes after the results.", "values": {"filled_shells": {"Nb 4d": {"electrons_per_atom": 4.4, "centre_eV": -2.71, "lower_mark_eV": null, "upper_mark_eV": -0.6}, "V 3d": {"electrons_per_atom": 3.9, "centre_eV": -1.81, "lower_mark_eV": -4.9, "upper_mark_eV": -0.5}, "As 4s": {"electrons_per_atom": 1.6, "centre_eV": -11.53, "lower_mark_eV": -12.8, "upper_mark_eV": -8.8}, "As 4p": {"electrons_per_atom": 3.7, "centre_eV": -3.7, "lower_mark_eV": -5.8, "upper_mark_eV": -1.7}}, "states_at_the_fermi_level_per_eV_per_atom": 0.18, "mean_states_per_eV_per_atom_in_ranges_from_the_fermi_level": {"−1.5 to 0 eV": 0.7, "−0.3 to 0 eV": 0.29, "0 to 0.3 eV": 0.23, "0 to 1.5 eV": 0.68}, "shares_at_the_fermi_level_percent": {"V 3d": 57, "Nb 4d": 22, "As 4p": 17, "As 4s": 1, "the rest": 3}, "states_at_the_fermi_level_per_eV_per_atom_of_its_element": {"Nb 4d": 0.24, "V 3d": 0.3, "As 4s": 0.003, "As 4p": 0.06}}, "structure": {"cell": {"a": 3.43, "b": 9.662, "c": 5.946}, "sites": [["Nb", "2a", 0, 0.111, 0], ["V", "2a", 0, 0.2202, 0.487], ["V", "2b", 0.5, 0.4687, 0.5013], ["As", "2a", 0, 0.3816, 0.7985], ["As", "2b", 0.5, 0.0691, 0.6652], ["As", "2b", 0.5, 0.2871, 0.1936]], "relaxed_in": "r²SCAN", "starting_structure": "a calculated one from the Alexandria database"}, "ground_state": {"method": "r²SCAN", "program": "our DFT code", "energy_above_hull_meV_per_atom": 57, "magnetic_order": "antiferromagnetic"}, "notes_on_the_results": {"notes": ["Part of Nb 4d lies far down, among the s bands, which pull its lower mark down to −7.6 eV, so that isn't given as a value.", "Within 1.5 eV of the Fermi level the density of states, per eV and atom and averaged over about 0.1 eV, is highest (1.18) at −1.05 eV. It stays above half of that from −1.23 to −0.38 eV. Within 1.5 eV of the Fermi level it is lowest (0.16) at +0.05 eV.", "The remaining notes are on the crystal's structure and ground state.", "Only some starts reach its moments, and DFT often gives such a metal moments that the real one lacks, so this one's may not be real.", "The ground state's bands, in r²SCAN, touch or overlap only slightly, and that functional can close a real gap."]}, "run_times": {"this_property": ["Our DFT code, r²SCAN single point with density of states (12 atoms, 240 k-points, 1,463-point k-mesh for the density of states, spin-polarised): 3.1 min on 16 vCPUs (AMD EPYC)."]}}